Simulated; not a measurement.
{"formula": "KZr2(AsO4)3", "space_group": "R-3c", "property": "band gap", "method": {"name": "HSE06, without phonons or spin–orbit coupling, but for the values that name the coupling", "program": "dft"}, "notes": ["Coordinates of k are in the reciprocal axes of the conventional cell."], "values": {"band_gap_eV": 6.28, "gap_type": "direct", "valence_top_at": "Γ", "conduction_bottom_at": "Γ", "least_direct_gap_eV": 6.28, "band_gap_with_spin_orbit_eV": 6.28}, "structure": {"cell": {"a": 9.134, "c": 24.494}, "sites": [["K", "6b", 0, 0, 0], ["Zr", "12c", 0, 0, 0.1471], ["As", "18e", 0.2849, 0, 0.25], ["O", "36f", 0.0279, 0.191, 0.9063], ["O", "36f", 0.0411, 0.2038, 0.1946]], "relaxed_in": "r²SCAN", "starting_structure": "a calculated one from the Materials Project"}, "ground_state": {"method": "r²SCAN", "program": "dft", "energy_above_hull_meV_per_atom": 0, "band_gap_eV": 5.03, "magnetic_order": "none"}, "notes_on_the_results": {"notes": ["The conduction bands are as low at a point near k = (0.11, 0.17, 0.11), to within 0.01 eV.", "Spin–orbit coupling doesn't change the gap in r²SCAN on this structure, and so is taken not to change HSE06's."], "on_the_method": {"known_error": "In our tests on 19 crystals other than halides to which it gave over 6 eV, HSE06 missed the measured gap, mostly an edge of absorption, by 0.65 eV on average, and was usually too narrow."}}, "run_times": {"this_property": ["HSE06 single point with band energies (36 atoms, 2×2×2 k-mesh, bands at 1 k-point): 30 s on 16 vCPUs (AMD EPYC).", "r²SCAN+SOC single point with band energies (36 atoms, 16 k-points, with a search for the band edges over many further k-points): 26 s on 16 vCPUs (AMD EPYC).", "Together these used 15 vCPU-minutes.", "Of these, the runs added for a study of the band edges with spin–orbit coupling (methods run: r²SCAN+SOC) used 6.9 vCPU-minutes.", "A calculation may also rest on runs that weren't added for it."]}}